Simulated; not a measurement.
{"defect": "Nb in place of Si", "place": "2.6 Å from the electrode's outer plane at interface 1", "stack": "amorphous SiO₂ between Mo(110) electrodes with 1.8 more O per nm²", "series": ["Nb in place of the oxide's cation, in a stack of amorphous SiO₂ between Mo(110) electrodes with 1.8 more O per nm², by its depth", "Impurities in place of the oxide's cation at interface 1, in a stack of amorphous SiO₂ between Mo(110) electrodes with 1.8 more O per nm², by the element", "Nb in place of the oxide's cation at the interface, for amorphous SiO₂ between electrodes, by the electrode"], "model": "The clean cell has 210 atoms and an area of 112 Å², with sides of 10.3 and 10.9 Å. It repeats the electrode and the oxide with no vacuum, so it's a shorted capacitor with two interfaces, whose outer planes of metal are 19.5 Å apart. The electrode is 5 atomic planes of bcc Mo(110). It has r²SCAN's lattice. The oxide has 2 O atoms beyond its formula for each interface. The learned potential PET-MAD melted the oxide and cooled it over 19 ps to its bulk's density, with springs that kept the electrode whole, the silica fully bonded and the layers from mixing. r²SCAN took the lowest of 2 such stacks, tried 14 local disturbances on it (none of the last round lowered it by over 0.06 eV), and relaxed its atoms and period. It is one model, and a real interface has many structures. A barrier comes from a straight line through the oxide's inner potentials, extended towards the metal, though in a glass they can bend. ", "method": "Plane-wave PAW DFT, with waves that fade out about a cutoff of 510 eV and end at 561, a shifted 2×2×1 k-mesh and 0.2 eV of Gaussian smearing, extrapolated to none. The meta-GGA r²SCAN relaxed all the atoms. The screened hybrid HSE06, the meta-GGA LAK and the GGA PBEsol are single points on its structures. Each functional's last run had a search for lower electronic states, and a free spin unless a note says otherwise. A hybrid gives the oxide the widest gap of these, and is the least suited to the metal. The learned potential PET-MAD relaxed 11 starts at this site. r²SCAN relaxed 3 of the resulting forms. Before r²SCAN's lowest form was chosen, another learned potential relaxed 64 distortions of the best so far, and r²SCAN relaxed 3 of the new forms that it gave. The lattice is the clean stack's. Every formation energy includes r²SCAN's step to a 4×4×1 mesh, which is −0.04 eV. The oxide's band edges are its bulk's in the same functional, lined up by the potential at its inner atoms. A glass's lie in the tails of its bands. The cell is neutral, so any charge on the defect comes from the electrodes, whose Fermi level sets it. Every value is for this cell's 8.9 × 10¹³ defects per cm², with no correction to a lone defect. Inside the oxide that density favours smaller charges, lowers a positive defect's levels and raises a negative one's. No value has vibrations or temperature.", "known_errors": "Against 10 measured barriers for electrons, in stacks with stoichiometric interfaces, HSE06 was 1.34 eV off on average (42% of their size), mostly too low. That failed our check, as it did no better between like cases than predicting no change. Against 8 measured barriers for electrons, in stacks with oxidised interfaces, HSE06 was 0.80 eV off on average (25% of their size), mostly too low. That failed our check, as it did no better between like cases than predicting no change. A defect's shift of the barrier had the measured sign in 9 of 9 cases in HSE06, as a median over sites, though 7 of those medians were under 0.1 eV. No formation energy or size of a shift was checked. Where this model's barriers differ from a real gate's, a defect inside the oxide can take another charge there, and its energy differs by about its charge times that. In r²SCAN, doubling the cell's area (at one k-point) lowered the formation energies of charged defects inside the oxide by 0.07 to 0.21 eV in HfO₂ (four cases, averaging 3.5% of their mean size) and by 0.4 to 0.5 eV in SiO₂ (three, 23%). It moved two in amorphous Al₂O₃ by −0.1 and +0.7 eV, the second of which had rebuilt the small cell's glass, and two at an interface by up to 0.06 eV. A harder search, from other random starts, agreed within 0.02 eV in 22 of 23 sampled cases, and lowered one O vacancy in a glass by 1.4 eV (23%). Both used only PET-MAD. Further starts from another learned potential lowered 5 of 50 cases by over 0.1 eV, by a median of 0.4 eV (19%) and up to 4.8, and the method says whether this case had those. No search annealed, so a lower form can still be missed, above all in a glass.", "notes": ["In r²SCAN the bonding also changed over 5 Å from the defect (Mo7–O154 and Mo11–O122), which is particular to this model, and the bands' shifts include that dipole."], "conventions": "A formation energy exchanges atoms with bcc Nb and Si. A solid element has its r²SCAN structure and no spin, and a hybrid's energy for a metal is a doubtful zero. Edges and peaks count from the Fermi level, and the near atoms' places from the defect, with z rising through the oxide from interface 1 to 2. The barrier runs from the Fermi level to the oxide's conduction edge. The bands' shift fades towards a far electrode because the two are shorted. The barrier's shift follows that of the bands back to the nearer interface, and a positive one raises the electrode's effective work function. A peak is one in the density of Kohn–Sham states on the oxide's atoms near the defect, between −5 and +2.8 eV, and isn't a charge transition level. An orbital of both spins that lay wholly on those atoms would count as two states.", "the_site_in_the_clean_stack_in_r²SCAN": [{"atom": "Si175", "bonds_angstrom": ["O 1.63", "O 1.63", "O 1.66", "O 1.68"], "bader_charge": 3.31}], "formation_energy_eV": {"HSE06": 0.24, "LAK": -0.17}, "electron_barrier_of_the_clean_interface_eV": {"HSE06": 3.04, "LAK": 2.46, "r²SCAN": 2.7, "PBEsol": 2.35}, "shift_of_that_barrier_eV": {"HSE06": 0.19, "LAK": 0.22, "r²SCAN": 0.17, "PBEsol": 0.14}, "agreement_of_the_functionals": {"formation_energy": "opposite signs, with a spread of 0.42 eV, or 195% of its mean size", "shift_of_the_barrier": "the same sign in all, with a spread of 0.08 eV, or 44% of its mean size"}, "relaxed_structure": {"r²SCAN": {"bonds_angstrom": {"Nb211": {"O190": 1.97, "O193": 1.99, "O106": 2.0, "O191": 2.1, "Mo75": 3.1}}, "new_bonds_between_host_atoms_angstrom": {"Mo7–O154": 2.27, "Mo11–O122": 2.52, "Mo76–O193": 2.1, "Mo79–O191": 2.52}, "largest_move_of_a_host_atom_angstrom": {"within 5 Å": 1.3, "beyond": 0.58}, "near_atoms_angstrom": {"Nb211": [0.0, 0.0, 0.0], "O190": [-1.44, 1.1, 0.79], "O193": [-0.41, -1.6, -1.1], "O106": [0.35, -0.75, 1.82], "O191": [2.01, -0.61, 0.08], "Si150": [1.86, -1.27, 1.62], "Si161": [-2.41, 1.29, -0.5], "Mo79": [1.34, -0.95, -2.32], "Mo72": [-1.41, -0.25, -2.47], "Mo75": [1.07, 1.62, -2.41], "O158": [1.9, 2.9, 1.27], "O207": [2.79, 2.17, -1.11], "O152": [1.96, -2.89, 1.38], "Mo68": [-1.46, 2.35, -2.66], "O183": [-2.57, 2.88, -0.95], "Si92": [3.23, 2.38, 0.47], "Mo76": [-0.96, -3.04, -2.52]}}}, "other_minima_without_the_electronic_search": {"r²SCAN": [{"eV_higher": 0.22, "bonded_to": "four O"}, {"eV_higher": 0.29, "bonded_to": "four O and one Mo"}, {"eV_higher": 0.36, "bonded_to": "three Mo and three O"}]}, "electrons": {"HSE06": {"oxide_edges_nearest_the_defect_in_the_clean_stack_eV": {"valence": -4.44, "conduction": 3.03}, "those_edges_as_the_layer_of_defects_shifts_them_eV": {"valence": -4.39, "conduction": 3.08}, "peaks_that_it_adds_in_that_gap": [{"eV": -4.11, "state": "filled", "states_on_the_near_atoms": 0.9, "mostly_on": ["O191", "O106", "Nb211", "O190"]}, {"eV": 2.09, "state": "empty", "states_on_the_near_atoms": 2.1, "mostly_on": ["Nb211"]}], "bader_electrons_gained_by_the_electrode": -0.23, "bader_charges": {"Nb211": 2.14, "O190": -1.46, "O193": -1.23, "O106": -1.42, "O191": -1.47, "Mo75": 0.23}, "their_changes_from_the_clean_stack": {"O190": 0.21, "O193": 0.28, "O106": 0.22, "O191": 0.18, "Mo75": 0.02}, "spin_on_the_near_atoms_muB": 0.18, "shift_of_the_oxide's_bands_eV_by_distance_from_that_interface": {"4 Å": 0.04, "7 Å": 0.12, "10 Å": 0.07, "13 Å": 0.02, "16 Å": 0.01}}, "LAK": {"oxide_edges_nearest_the_defect_in_the_clean_stack_eV": {"valence": -3.77, "conduction": 2.45}, "those_edges_as_the_layer_of_defects_shifts_them_eV": {"valence": -3.71, "conduction": 2.51}, "peaks_that_it_adds_in_that_gap": [{"eV": -3.39, "state": "filled", "states_on_the_near_atoms": 0.9, "mostly_on": ["O191", "O106", "Nb211", "O190"]}, {"eV": 1.69, "state": "empty", "states_on_the_near_atoms": 2.1, "mostly_on": ["Nb211"]}], "bader_electrons_gained_by_the_electrode": -0.25, "bader_charges": {"Nb211": 2.13, "O190": -1.47, "O193": -1.24, "O106": -1.44, "O191": -1.49, "Mo75": 0.24}, "their_changes_from_the_clean_stack": {"O190": 0.22, "O193": 0.29, "O106": 0.23, "O191": 0.19, "Mo75": 0.04}, "spin_on_the_near_atoms_muB": 0.34, "shift_of_the_oxide's_bands_eV_by_distance_from_that_interface": {"4 Å": 0.05, "7 Å": 0.13, "10 Å": 0.08, "13 Å": 0.03, "16 Å": 0.02}}, "r²SCAN": {"oxide_edges_nearest_the_defect_in_the_clean_stack_eV": {"valence": -3.66, "conduction": 2.7}, "those_edges_as_the_layer_of_defects_shifts_them_eV": {"valence": -3.63, "conduction": 2.73}, "peaks_that_it_adds_in_that_gap": [{"eV": -3.28, "state": "filled", "states_on_the_near_atoms": 0.5, "mostly_on": ["O191", "Nb211", "O190", "O106"]}, {"eV": 1.58, "state": "empty", "states_on_the_near_atoms": 2.1, "mostly_on": ["Nb211"]}], "bader_electrons_gained_by_the_electrode": -0.24, "bader_charges": {"Nb211": 2.1, "O190": -1.45, "O193": -1.21, "O106": -1.42, "O191": -1.46, "Mo75": 0.23}, "their_changes_from_the_clean_stack": {"O190": 0.23, "O193": 0.3, "O106": 0.24, "O191": 0.2, "Mo75": 0.02}, "spin_on_the_near_atoms_muB": 0.0, "shift_of_the_oxide's_bands_eV_by_distance_from_that_interface": {"4 Å": 0.03, "7 Å": 0.1, "10 Å": 0.06, "13 Å": 0.01, "16 Å": 0.01}}, "PBEsol": {"oxide_edges_nearest_the_defect_in_the_clean_stack_eV": {"valence": -3.29, "conduction": 2.34}, "those_edges_as_the_layer_of_defects_shifts_them_eV": {"valence": -3.26, "conduction": 2.37}, "peaks_that_it_adds_in_that_gap": [{"eV": -2.9, "state": "filled", "states_on_the_near_atoms": 0.7, "mostly_on": ["O191", "O106", "Nb211", "O190"]}, {"eV": 1.33, "state": "empty", "states_on_the_near_atoms": 2.1, "mostly_on": ["Nb211"]}], "bader_electrons_gained_by_the_electrode": -0.23, "bader_charges": {"Nb211": 1.99, "O190": -1.4, "O193": -1.15, "O106": -1.36, "O191": -1.4, "Mo75": 0.22}, "their_changes_from_the_clean_stack": {"O190": 0.23, "O193": 0.3, "O106": 0.24, "O191": 0.21, "Mo75": 0.01}, "spin_on_the_near_atoms_muB": 0.0, "shift_of_the_oxide's_bands_eV_by_distance_from_that_interface": {"4 Å": 0.02, "7 Å": 0.08, "10 Å": 0.04, "13 Å": 0.01, "16 Å": 0.0}}}, "run_times": ["search of the defect's forms with the learned potential PET-MAD (210 atoms): 173 s on 16 vCPUs (Intel Xeon).", "relaxation with r²SCAN, 7 runs (210 atoms): 91 to 1,507 s each on 16 vCPUs (AMD EPYC, Intel Xeon, Intel Xeon 6975P-C, Intel Xeon Platinum 8375C).", "single point with r²SCAN, 4 runs (210 atoms): 262 to 1,696 s each on 16 vCPUs (AMD EPYC, AMD EPYC 9755).", "relaxations with a learned potential, and not DFT (210 atoms): 9 s on one shared H100.", "relaxation with r²SCAN (210 atoms): 18 s on one H100.", "single point with HSE06 (210 atoms): 191 s on one H200.", "single point with HSE06 (210 atoms): 266 s on one H100.", "single point with LAK, 2 runs (210 atoms): 1,260 to 4,024 s each on 16 vCPUs (AMD EPYC, Intel Xeon).", "single point with PBEsol, 2 runs (210 atoms): 340 to 448 s each on 16 vCPUs (AMD EPYC)."]}